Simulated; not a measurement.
{"formula": "Cd2ZnS3", "space_group": "Imm2", "property": "point defect", "of": {"defect": "Cd vacancy"}, "method": {"name": "r²SCAN supercell at one k-point, searched from several starting structures in PBEsol, corrected for its size, and set against HSE06's band edges", "program": "VASP 6.6.1, with our DFT code for the band edges and the permittivity, and pydefect 0.10.1 for the correction", "known_error": "This sort of defect wasn't checked systematically, but donors' levels deeper than 0.1 eV were 0.4 eV from measured ones on average, and anion vacancies' 0.6 eV, and localised holes were up to 0.8 eV too deep; formation energies were 0.5 eV off for Schottky and Frenkel pairs, nearly all in halides, and a like calculation of neutral oxygen vacancies was 0.8 eV off."}, "notes": ["Charges from +4 to −2 were calculated, in a supercell of 48 atoms whose images lie 9.9 Å apart. There, at one mean-value k-point, away from Γ, VASP relaxed 38 defect structures with PBEsol, and then, with r²SCAN, the best at each charge that the defect held. A relaxation stops, often at its first step in the second functional, once it is predicted to gain under 4 meV more in the first or 8 meV in the second, and that gain is counted. One that runs out of steps may have up to 50 meV left. The size correction (after Kumagai and Oba) uses a static permittivity of 8.9 to 9.2 by axis.", "At a charge of 0 or above, the vacancy's holes can bond the anions around it in many ways. So further starting structures brought those anions together, or moved one towards the empty site. The most promising new structures, if any, were also relaxed in r²SCAN, and count where it finds them clearly lower. A still lower one isn't ruled out.", "The remaining notes are on the crystal's structure and ground state.", "The gap in r²SCAN is typically 20 to 30% too narrow, by our tests."], "caution": "Some of these results are doubtful; see the notes after them.", "structure": {"cell": {"a": 4.013, "b": 12.119, "c": 5.743}, "sites": [["Cd", "4d", 0, 0.3368, 0], ["Zn", "2a", 0, 0, 0.0013], ["S", "2b", 0, 0.5, 0.7219], ["S", "4d", 0, 0.1578, 0.7689]], "relaxed_in": "r²SCAN", "starting_structure": "a calculated one from the Alexandria database"}, "values": {"host_band_gap_eV": 2.37, "stable_charges": [2, -1, -2], "further_charges_may_be_stable": true, "transition_levels": [{"charges": "+2/-1", "above_valence_band_eV": null, "below_conduction_band_eV": null}, {"charges": "-1/-2", "above_valence_band_eV": 1.18, "below_conduction_band_eV": 1.18, "kind": "hole localised at the defect"}], "formation_energy_with_fermi_level_at_valence_band_top_eV": {"+4": 1.46, "+2": 1.18, "+1": 2.16, "0": 2.6, "-1": 3.22, "-2": 4.41}, "formation_energy_with_fermi_level_in_mid_gap_eV": 2.04, "growth_for_these_energies": {"favours_the_defect": "most", "chemical_potentials_from_elements_at_0_K_eV": {"Cd": -1.62}, "in_equilibrium_with": ["the phases into which the crystal would decompose, in its place", "elemental S", "solid CdS from the Materials Project"]}, "opposite_growth": {"chemical_potentials_from_elements_at_0_K_eV": {"Cd": 0.0}, "in_equilibrium_with": ["the phases into which the crystal would decompose, in its place", "elemental Cd"], "adds_to_formation_energy_eV": 1.62}, "unpaired_electrons": {"+2": 0, "-1": 1, "-2": 0}, "capture_of_a_carrier": {"charge_before": -1, "captures": "electron", "zero_phonon_line_eV": 1.18, "relaxation_energy_eV": 0.51, "mean_phonon_energy_meV": 19, "huang_rhys_factor": 26.2, "classical_barrier_to_nonradiative_capture_eV": 0.22, "emission_peak_if_radiative_eV": 0.67, "emission_width_at_300_K_eV": 0.39}}, "ground_state": {"method": "r²SCAN", "program": "our DFT code", "energy_above_hull_meV_per_atom": 12, "magnetic_order": "none"}, "notes_on_the_results": {"notes": ["Aligned by the mean electrostatic potential, HSE06's valence-band top lies 0.40 eV below r²SCAN's, and its conduction-band bottom 0.20 eV above r²SCAN's, whose gap is 1.76 eV with the supercell's settings. Unless it is said below, a deep level stays put while those edges move, so its depth changes by that edge's shift.", "The level (+2/−1) isn't settled, since if the localised hole comes out too deep, it comes out too near the valence band. The crossing (+2/−2) doesn't depend on that, and lies 0.81 eV above the valence-band top. At the level (−1/−2) the hole is localised on a single S (one with 2 Cd and 1 Zn neighbours). Its energy is taken from the orbital that it empties, in the distorted cell with that orbital filled, since r²SCAN would spread it out, and moves with the valence-band top from r²SCAN to HSE06.", "At a charge of −2, its 4 nearest S (at first 2.54 Å away) move about 0.15 Å inwards. At a charge of +2, one S atom nearby moves 2.5 Å, into the empty site, and then has 2 S at 2.09 Å. At a charge of −1 the defect has the localised hole. 70% of its orbital is on one S. The S's bond to Zn, of 2.27 Å, lengthens by 0.08 Å, and its 2 bonds to Cd, of 2.48 Å, lengthen by 0.10 Å. The S moves 0.35 Å relative to those neighbours.", "At a charge of 0 it or the atoms near it can rearrange, but the best such structure that was found misses being stable by 0.06 eV where it comes nearest: one S atom nearby moves 1.1 Å, and then has 1 S at 2.12 Å and 1 Zn at 2.41 Å, while one other S atom moves 1.0 Å towards the site.", "These energies put the crystal 12 meV per atom above its competing phases of other formulas, which is within the functional's error, so it is taken as level with them, which narrows the chemical potentials' range or fixes them.", "At a charge of −1 the defect can capture an electron from the conduction-band bottom, which frees 1.18 eV. The atoms then move, by 4.5 amu^½ Å in mass-weighted distance, and give 0.51 eV to phonons, so the emission peaks at 0.67 eV. Of that relaxation, 0.13 eV is the correction for the cell's size, mostly for the ions' polarisation beyond it. The motion and its forces are only those within the cell. By the forces that set off that motion, the phonons' mean energy is 19 meV, and so the Huang–Rhys factor is 26. That makes the band 0.23 eV wide at half its height in the cold, and 0.39 eV at 300 K. The two states' parabolas cross 0.22 eV up, which is the classical barrier to capture without light. Any error in HSE06's gap passes into these energies. Stiff modes rule the phonons' mean energy, so the Huang–Rhys factor is a lower bound. In our tests in GaN, this method's emission peaks were 0.15 to 0.9 eV too low.", "These numbers aren't settled, and are only for information. Counted from the valence-band top, the runs put the level (+2/−1) at 0.68 eV.", "With the Fermi level less than 0.16 eV below the conduction-band bottom its energy is below zero, so it would form until it had pushed the Fermi level back.", "The size correction reaches 2.1 eV, so the energy at a charge of +4 is less sure. Only the nearest neighbours are listed, so longer bonds may be left out."]}, "run_times": {"this_property": ["Our DFT code, r²SCAN single point (6 atoms, 64 k-points): 4 s on 4 vCPUs (Intel Xeon 6975P-C).", "Our DFT code, HSE06 single point (6 atoms, 72 k-points): 13 s on 16 vCPUs (AMD EPYC).", "Our DFT code, r²SCAN single point with band energies (6 atoms, 135 k-points, bands at 4 k-points): 7 s on 4 vCPUs (Intel Xeon 6975P-C).", "Our DFT code, r²SCAN DFPT Γ-point phonons, permittivity and Born charges with their ground state (6 atoms, 120 k-points, 540-point k-mesh for the density and further k-points of its own for the field's response): 2.2 min on 4 vCPUs (Intel Xeon 6975P-C).", "pydefect, finite-size charge corrections, 40 runs: 1 to 6 s each on 4 vCPUs, summing to 1.7 min.", "Its runs, timed or not, include those on the perfect crystal, and any on an element, but not those behind its hull of competing phases."]}}